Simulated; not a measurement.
{"material": "amorphous Al₀.₆Mg₀.₄O₁.₃ on 4H-SiC", "family": "amorphous insulators on GaN and silicon carbide", "design": {"channel": "4H-SiC", "host": "Al", "guest": "Mg", "share": 0.4, "nitrogen": 0}, "what": "one periodic stack of amorphous Al₀.₆Mg₀.₄O₁.₃ and 4H-SiC(0001), with two interfaces", "formula": "Al30Mg20C120H24O77Si120", "method": "Quenched from the melt with the learned potential PET-MAD, and partly relaxed in r²SCAN with the channel's inner planes held. The barriers use this stack's line-up, HSE06 edges for the channel, and dielectric-dependent PBE0 edges for the vibrating glass. The channel is two mirrored halves, whose backs are capped with hydrogen and face each other across a gap.", "check_against_measurements": {"summary": "Barriers for holes were compared with 18 photoemission values from three groups, mostly of simple oxides on GaN. A change of insulator within one group's values was 0.63 eV off, against 1.03 eV for predicting no change, but among the metal oxides alone it was hardly better than predicting no change. Barriers for electrons failed the same check (1.6 eV off, no better than no change), and oxynitrides, the interface's own dipole and the other properties are unchecked.", "properties": {"barrier for holes": {"bar": "missed, with an error in a change of 0.63 eV, where 0.5 was allowed and predicting no change gives 1.03", "least_change_taken_as_resolved": "0.65 eV"}}, "failed": {"barrier for electrons": "an error in a change of 1.63 eV, against a bar of 0.50 and 1.60 for predicting no change"}}, "known_limit": "Against 12 measured cases on GaN and SiC, ten of this method's conduction edges were within about 0.8 eV, as often high as low. MgO's was about 3 eV too low, and that of an oxide of Al and Ti 1.5 eV too high. So a change in the barrier for electrons between insulators was no better than predicting none.", "caveats": ["By our own rule, a cell is partly crystallised if its cations' strongest Bragg peak is over half a perfect crystal's. Glassy ones have 0.15 to 0.4 of it, and some lie between.", "The hybrid's gaps of these glasses can miss those of real films by about 2 eV either way. Silica's is 9.9 eV against a measured 8.9 (Afanas'ev and Stesmans, 2000), and MgO's barriers on GaN are 2.3 eV for holes and 0.1 for electrons, against a measured 1.2 and 2.8 (Supardan and colleagues, 2019)."], "against_photoemission": "This very pair wasn't compared. In the check's Al₂O₃ on 4H-SiC, the insulator's conduction edge over the channel's valence edge is 0.82 eV below one group's measured value, and the barrier for holes is 0.71 eV above one group's measured value. This design may miss by another amount.", "quench_ps": 13.8, "partly_crystallised": false, "strongest_bragg_peak_of_the_cations": 0.274, "barriers_ev": {"electrons": 0.715, "holes": 3.002}, "r2scan_gap_at_one_k_point_ev": 2.972, "largest_force_left_ev_angstrom": 0.105, "structure_from_learned_potential": {"lattice_angstrom": [[9.228, 5.328, 0.0], [-9.228, 5.328, 0.0], [0.0, 0.0, 44.65]], "sites_fractional": [["Si", 0.0073, 0.508, 0.6141], ["Si", 0.1679, 0.8388, 0.6142], ["Si", 0.001, 0.0051, 0.6138], ["Si", 0.167, 0.3393, 0.613], ["Si", 0.3368, 0.6718, 0.6124], ["Si", 0.3293, 0.1693, 0.6149], ["Si", 0.5008, 0.5043, 0.613], ["Si", 0.6654, 0.8365, 0.613], ["Si", 0.4952, 0.0002, 0.6143], ["Si", 0.6677, 0.3369, 0.6143], ["Si", 0.8303, 0.6637, 0.6155], ["Si", 0.839, 0.1748, 0.6129], ["C", 0.1709, 0.6743, 0.5994], ["C", 0.3323, 0.0045, 0.6001], ["C", 0.1659, 0.1709, 0.5995], ["C", 0.3344, 0.5035, 0.5992], ["C", 0.5007, 0.838, 0.5991], ["C", 0.4994, 0.3351, 0.6008], ["C", 0.6684, 0.6694, 0.5998], ["C", 0.8342, 0.0038, 0.6001], ["C", 0.6658, 0.1679, 0.6011], ["C", 0.8355, 0.5019, 0.6004], ["C", 0.9977, 0.8339, 0.6013], ["C", 0.0029, 0.3401, 0.5989], ["Si", 0.1673, 0.6682, 0.5572], ["Si", 0.333, 0.0007, 0.5576], ["Si", 0.1665, 0.1673, 0.5573], ["Si", 0.3333, 0.5004, 0.557], ["Si", 0.4999, 0.8342, 0.557], ["Si", 0.4996, 0.3333, 0.5577], ["Si", 0.6673, 0.6669, 0.5574], ["Si", 0.8336, 0.0006, 0.5574], ["Si", 0.6662, 0.1668, 0.5578], ["Si", 0.8337, 0.5003, 0.5577], ["Si", 0.9993, 0.833, 0.5579], ["Si", 0.0006, 0.3347, 0.557], ["C", 0.1667, 0.5, 0.5434], ["C", 0.3333, 0.8333, 0.5434], ["C", 0.1667, 1.0, 0.5434], ["C", 0.3333, 0.3333, 0.5434], ["C", 0.5, 0.6667, 0.5434], ["C", 0.5, 0.1667, 0.5434], ["C", 0.6667, 0.5, 0.5434], ["C", 0.8333, 0.8333, 0.5434], ["C", 0.6667, 1.0, 0.5434], ["C", 0.8333, 0.3333, 0.5434], ["C", 0.0, 0.6667, 0.5434], ["C", 0.0, 0.1667, 0.5434], ["Si", 0.1667, 0.5, 0.501], ["Si", 0.3333, 0.8333, 0.501], ["Si", 0.1667, 1.0, 0.501], ["Si", 0.3333, 0.3333, 0.501], ["Si", 0.5, 0.6667, 0.501], ["Si", 0.5, 0.1667, 0.501], ["Si", 0.6667, 0.5, 0.501], ["Si", 0.8333, 0.8333, 0.501], ["Si", 0.6667, 1.0, 0.501], ["Si", 0.8333, 0.3333, 0.501], ["Si", 0.0, 0.6667, 0.501], ["Si", 0.0, 0.1667, 0.501], ["C", 0.1667, 0.6667, 0.4869], ["C", 0.3333, 0.0, 0.4869], ["C", 0.1667, 0.1667, 0.4869], ["C", 0.3333, 0.5, 0.4869], ["C", 0.5, 0.8333, 0.4869], ["C", 0.5, 0.3333, 0.4869], ["C", 0.6667, 0.6667, 0.4869], ["C", 0.8333, 0.0, 0.4869], ["C", 0.6667, 0.1667, 0.4869], ["C", 0.8333, 0.5, 0.4869], ["C", 0.0, 0.8333, 0.4869], ["C", 0.0, 0.3333, 0.4869], ["Si", 0.1667, 0.6667, 0.4446], ["Si", 0.3333, 0.0, 0.4446], ["Si", 0.1667, 0.1667, 0.4446], ["Si", 0.3333, 0.5, 0.4446], ["Si", 0.5, 0.8333, 0.4446], ["Si", 0.5, 0.3333, 0.4446], ["Si", 0.6667, 0.6667, 0.4446], ["Si", 0.8333, 0.0, 0.4446], ["Si", 0.6667, 0.1667, 0.4446], ["Si", 0.8333, 0.5, 0.4446], ["Si", 0.0, 0.8333, 0.4446], ["Si", 0.0, 0.3333, 0.4446], ["C", 1.0, 0.5, 0.4306], ["C", 0.1667, 0.8333, 0.4306], ["C", 0.0, 0.0, 0.4306], ["C", 0.1667, 0.3333, 0.4306], ["C", 0.3333, 0.6667, 0.4306], ["C", 0.3333, 0.1667, 0.4306], ["C", 0.5, 0.5, 0.4306], ["C", 0.6667, 0.8333, 0.4306], ["C", 0.5, 1.0, 0.4306], ["C", 0.6667, 0.3333, 0.4306], ["C", 0.8333, 0.6667, 0.4306], ["C", 0.8333, 0.1667, 0.4306], ["Si", 1.0, 0.5, 0.3882], ["Si", 0.1667, 0.8333, 0.3882], ["Si", 0.0, 0.0, 0.3882], ["Si", 0.1667, 0.3333, 0.3882], ["Si", 0.3333, 0.6667, 0.3882], ["Si", 0.3333, 0.1667, 0.3882], ["Si", 0.5, 0.5, 0.3882], ["Si", 0.6667, 0.8333, 0.3882], ["Si", 0.5, 1.0, 0.3882], ["Si", 0.6667, 0.3333, 0.3882], ["Si", 0.8333, 0.6667, 0.3882], ["Si", 0.8333, 0.1667, 0.3882], ["C", 0.1667, 0.6667, 0.3741], ["C", 0.3333, 0.0, 0.3741], ["C", 0.1667, 0.1667, 0.3741], ["C", 0.3333, 0.5, 0.3741], ["C", 0.5, 0.8333, 0.3741], ["C", 0.5, 0.3333, 0.3741], ["C", 0.6667, 0.6667, 0.3741], ["C", 0.8333, 0.0, 0.3741], ["C", 0.6667, 0.1667, 0.3741], ["C", 0.8333, 0.5, 0.3741], ["C", 0.0, 0.8333, 0.3741], ["C", 0.0, 0.3333, 0.3741], ["H", 0.1667, 0.6667, 0.3501], ["H", 0.3333, 0.0, 0.3501], ["H", 0.1667, 0.1667, 0.3501], ["H", 0.3333, 0.5, 0.3501], ["H", 0.5, 0.8333, 0.3501], ["H", 0.5, 0.3333, 0.3501], ["H", 0.6667, 0.6667, 0.3501], ["H", 0.8333, 0.0, 0.3501], ["H", 0.6667, 0.1667, 0.3501], ["H", 0.8333, 0.5, 0.3501], ["H", 0.0, 0.8333, 0.3501], ["H", 0.0, 0.3333, 0.3501], ["Si", 0.0038, 0.4984, 0.0012], ["Si", 0.1684, 0.8305, 0.9998], ["Si", 0.0058, 0.002, 0.0018], ["Si", 0.1687, 0.3306, 0.9993], ["Si", 0.332, 0.6656, 0.002], ["Si", 0.338, 0.1683, 1.0], ["Si", 0.5004, 0.5022, 0.9983], ["Si", 0.6641, 0.8313, 0.0007], ["Si", 0.503, 0.0022, 0.9984], ["Si", 0.6724, 0.3374, 0.9985], ["Si", 0.8361, 0.6714, 0.9999], ["Si", 0.8339, 0.1684, 0.9986], ["C", 0.167, 0.6658, 0.0152], ["C", 0.336, 0.0002, 0.013], ["C", 0.1711, 0.1673, 0.0146], ["C", 0.3334, 0.4985, 0.0139], ["C", 0.5004, 0.8356, 0.0144], ["C", 0.5033, 0.3364, 0.0128], ["C", 0.6674, 0.6666, 0.0138], ["C", 0.8343, 0.0003, 0.0126], ["C", 0.6681, 0.1674, 0.0133], ["C", 0.8372, 0.5038, 0.0134], ["C", 0.0033, 0.8346, 0.0145], ["C", 0.0013, 0.3303, 0.0138], ["Si", 0.1665, 0.6665, 0.057], ["Si", 0.3341, 0.0002, 0.056], ["Si", 0.1678, 0.167, 0.0567], ["Si", 0.3332, 0.4993, 0.0563], ["Si", 0.5002, 0.8343, 0.0566], ["Si", 0.5007, 0.3342, 0.0558], ["Si", 0.6665, 0.6662, 0.0563], ["Si", 0.8332, 0.0003, 0.0561], ["Si", 0.6667, 0.1666, 0.0559], ["Si", 0.8336, 0.5006, 0.0561], ["Si", 0.0007, 0.8334, 0.0567], ["Si", 0.0001, 0.3326, 0.0563], ["C", 0.1667, 0.5, 0.0704], ["C", 0.3333, 0.8333, 0.0704], ["C", 0.1667, 1.0, 0.0704], ["C", 0.3333, 0.3333, 0.0704], ["C", 0.5, 0.6667, 0.0704], ["C", 0.5, 0.1667, 0.0704], ["C", 0.6667, 0.5, 0.0704], ["C", 0.8333, 0.8333, 0.0704], ["C", 0.6667, 1.0, 0.0704], ["C", 0.8333, 0.3333, 0.0704], ["C", 0.0, 0.6667, 0.0704], ["C", 0.0, 0.1667, 0.0704], ["Si", 0.1667, 0.5, 0.1128], ["Si", 0.3333, 0.8333, 0.1128], ["Si", 0.1667, 1.0, 0.1128], ["Si", 0.3333, 0.3333, 0.1128], ["Si", 0.5, 0.6667, 0.1128], ["Si", 0.5, 0.1667, 0.1128], ["Si", 0.6667, 0.5, 0.1128], ["Si", 0.8333, 0.8333, 0.1128], ["Si", 0.6667, 1.0, 0.1128], ["Si", 0.8333, 0.3333, 0.1128], ["Si", 0.0, 0.6667, 0.1128], ["Si", 0.0, 0.1667, 0.1128], ["C", 0.1667, 0.6667, 0.1269], ["C", 0.3333, 0.0, 0.1269], ["C", 0.1667, 0.1667, 0.1269], ["C", 0.3333, 0.5, 0.1269], ["C", 0.5, 0.8333, 0.1269], ["C", 0.5, 0.3333, 0.1269], ["C", 0.6667, 0.6667, 0.1269], ["C", 0.8333, 0.0, 0.1269], ["C", 0.6667, 0.1667, 0.1269], ["C", 0.8333, 0.5, 0.1269], ["C", 0.0, 0.8333, 0.1269], ["C", 0.0, 0.3333, 0.1269], ["Si", 0.1667, 0.6667, 0.1692], ["Si", 0.3333, 0.0, 0.1692], ["Si", 0.1667, 0.1667, 0.1692], ["Si", 0.3333, 0.5, 0.1692], ["Si", 0.5, 0.8333, 0.1692], ["Si", 0.5, 0.3333, 0.1692], ["Si", 0.6667, 0.6667, 0.1692], ["Si", 0.8333, 0.0, 0.1692], ["Si", 0.6667, 0.1667, 0.1692], ["Si", 0.8333, 0.5, 0.1692], ["Si", 0.0, 0.8333, 0.1692], ["Si", 0.0, 0.3333, 0.1692], ["C", 1.0, 0.5, 0.1832], ["C", 0.1667, 0.8333, 0.1832], ["C", 0.0, 0.0, 0.1832], ["C", 0.1667, 0.3333, 0.1832], ["C", 0.3333, 0.6667, 0.1832], ["C", 0.3333, 0.1667, 0.1832], ["C", 0.5, 0.5, 0.1832], ["C", 0.6667, 0.8333, 0.1832], ["C", 0.5, 1.0, 0.1832], ["C", 0.6667, 0.3333, 0.1832], ["C", 0.8333, 0.6667, 0.1832], ["C", 0.8333, 0.1667, 0.1832], ["Si", 1.0, 0.5, 0.2256], ["Si", 0.1667, 0.8333, 0.2256], ["Si", 0.0, 0.0, 0.2256], ["Si", 0.1667, 0.3333, 0.2256], ["Si", 0.3333, 0.6667, 0.2256], ["Si", 0.3333, 0.1667, 0.2256], ["Si", 0.5, 0.5, 0.2256], ["Si", 0.6667, 0.8333, 0.2256], ["Si", 0.5, 1.0, 0.2256], ["Si", 0.6667, 0.3333, 0.2256], ["Si", 0.8333, 0.6667, 0.2256], ["Si", 0.8333, 0.1667, 0.2256], ["C", 0.1667, 0.6667, 0.2397], ["C", 0.3333, 0.0, 0.2397], ["C", 0.1667, 0.1667, 0.2397], ["C", 0.3333, 0.5, 0.2397], ["C", 0.5, 0.8333, 0.2397], ["C", 0.5, 0.3333, 0.2397], ["C", 0.6667, 0.6667, 0.2397], ["C", 0.8333, 0.0, 0.2397], ["C", 0.6667, 0.1667, 0.2397], ["C", 0.8333, 0.5, 0.2397], ["C", 0.0, 0.8333, 0.2397], ["C", 0.0, 0.3333, 0.2397], ["H", 0.1667, 0.6667, 0.2637], ["H", 0.3333, 0.0, 0.2637], ["H", 0.1667, 0.1667, 0.2637], ["H", 0.3333, 0.5, 0.2637], ["H", 0.5, 0.8333, 0.2637], ["H", 0.5, 0.3333, 0.2637], ["H", 0.6667, 0.6667, 0.2637], ["H", 0.8333, 0.0, 0.2637], ["H", 0.6667, 0.1667, 0.2637], ["H", 0.8333, 0.5, 0.2637], ["H", 0.0, 0.8333, 0.2637], ["H", 0.0, 0.3333, 0.2637], ["O", 0.7329, 0.5671, 0.8823], ["O", 0.9913, 0.0614, 0.7468], ["O", 0.6541, 0.7053, 0.6974], ["O", 0.0451, 0.3866, 0.6963], ["Al", 0.704, 0.4807, 0.6781], ["O", 0.8152, 0.3439, 0.8616], ["O", 0.0024, 0.7188, 0.8011], ["O", 0.6199, 0.8448, 0.8029], ["Al", 0.2895, 0.0085, 0.7373], ["O", 0.4839, 0.9951, 0.6514], ["O", 0.8261, 0.9123, 0.9152], ["O", 0.3566, 0.5466, 0.6961], ["O", 0.6459, 0.8203, 0.9637], ["Mg", 0.5203, 0.1953, 0.9402], ["Al", 0.9923, 0.1496, 0.8269], ["Mg", 0.8823, 0.0883, 0.8915], ["Mg", 0.5843, 0.2847, 0.7375], ["Al", 0.3311, 0.8732, 0.6787], ["Al", 0.8555, 0.1008, 0.7335], ["Al", 0.9134, 0.8576, 0.9404], ["Al", 0.1629, 0.2153, 0.736], ["O", 0.2244, 0.5661, 0.8682], ["Al", 0.9355, 0.4243, 0.7217], ["Mg", 0.8535, 0.7843, 0.8824], ["Mg", 0.5499, 0.5571, 0.7259], ["O", 0.4861, 0.663, 0.7545], ["O", 0.1958, 0.6906, 0.6951], ["O", 0.423, 0.4488, 0.8639], ["Mg", 0.3326, 0.827, 0.9409], ["O", 0.3481, 0.672, 0.6496], ["Mg", 0.0427, 0.3873, 0.7742], ["Mg", 0.6712, 0.1613, 0.669], ["O", 0.4114, 0.239, 0.8164], ["Al", 0.5659, 0.0172, 0.7289], ["O", 0.6647, 0.1855, 0.7111], ["Al", 0.3758, 0.4978, 0.7749], ["O", 0.1669, 0.8121, 0.9637], ["O", 0.1653, 0.3076, 0.9629], ["O", 0.5029, 0.0031, 0.9602], ["Al", 0.9318, 0.3394, 0.9392], ["O", 0.4967, 0.5221, 0.9618], ["O", 0.1724, 0.8514, 0.6516], ["Al", 0.1689, 0.9308, 0.8909], ["O", 0.0175, 0.5438, 0.7538], ["O", 0.4975, 0.4341, 0.7666], ["Al", 0.4844, 0.6671, 0.9468], ["O", 0.0538, 0.0347, 0.8105], ["O", 0.4606, 0.8729, 0.7053], ["O", 0.4602, 0.7455, 0.9144], ["O", 0.3216, 0.073, 0.8689], ["O", 0.4617, 0.0657, 0.7514], ["O", 0.6524, 0.5363, 0.8197], ["Mg", 0.3374, 0.6913, 0.7285], ["Al", 0.6581, 0.8118, 0.7671], ["O", 0.6835, 0.0594, 0.8969], ["Al", 0.5561, 0.3793, 0.7985], ["O", 0.0221, 0.0085, 0.9641], ["O", 0.5493, 0.3981, 0.703], ["O", 0.9943, 0.279, 0.9094], ["Al", 0.0062, 0.2213, 0.6755], ["Al", 0.3583, 0.7453, 0.8821], ["O", 0.1771, 0.1096, 0.9091], ["O", 0.6788, 0.3382, 0.9626], ["O", 0.822, 0.6436, 0.6529], ["O", 0.0096, 0.4904, 0.9646], ["Al", 0.1874, 0.5352, 0.6743], ["Mg", 0.6782, 0.9758, 0.9351], ["O", 0.5008, 0.5123, 0.65], ["Mg", 0.2855, 0.2349, 0.8741], ["Al", 0.1146, 0.7168, 0.7709], ["O", 0.4661, 0.8263, 0.8498], ["Al", 0.9643, 0.8811, 0.7388], ["O", 0.9152, 0.4746, 0.9137], ["Al", 0.5123, 0.6701, 0.6714], ["Al", 0.6533, 0.1703, 0.8745], ["O", 0.8659, 0.0708, 0.6958], ["Al", 0.6567, 0.8835, 0.8418], ["Mg", 0.2444, 0.1202, 0.7919], ["O", 0.3356, 0.1694, 0.9624], ["O", 0.6528, 0.8261, 0.6494], ["Mg", 0.7704, 0.2757, 0.8164], ["O", 0.1639, 0.197, 0.6964], ["O", 0.2855, 0.9975, 0.6982], ["O", 0.8541, 0.1925, 0.6493], ["O", 0.2612, 0.9557, 0.8115], ["O", 0.9914, 0.8735, 0.6995], ["O", 0.5837, 0.1272, 0.8374], ["O", 0.7021, 0.3688, 0.7828], ["Al", 0.178, 0.1642, 0.9458], ["O", 0.3306, 0.5365, 0.81], ["O", 0.6827, 0.7526, 0.8584], ["Mg", 0.9966, 0.6497, 0.9406], ["O", 0.5999, 0.2658, 0.8996], ["O", 0.0093, 0.8103, 0.9152], ["O", 0.1435, 0.2758, 0.8498], ["O", 0.7985, 0.7648, 0.7595], ["O", 0.9482, 0.2679, 0.8079], ["O", 0.8317, 0.1731, 0.9613], ["Mg", 0.8198, 0.8754, 0.6788], ["Al", 0.1538, 0.0259, 0.6765], ["O", 0.0386, 0.8635, 0.8603], ["O", 0.8513, 0.6962, 0.963], ["Mg", 0.8042, 0.6103, 0.7882], ["O", 0.338, 0.6707, 0.9653], ["O", 0.0068, 0.0141, 0.6509], ["O", 0.3077, 0.1669, 0.6514], ["O", 0.6693, 0.3376, 0.6514], ["O", 0.8337, 0.0414, 0.8482], ["O", 0.1181, 0.8658, 0.751], ["Mg", 0.01, 0.6812, 0.6784], ["Al", 0.2808, 0.4628, 0.8466], ["O", 0.2673, 0.8305, 0.8995], ["Mg", 0.0207, 0.4233, 0.8799], ["Al", 0.6085, 0.5666, 0.856], ["Al", 0.0761, 0.8824, 0.8227], ["O", 0.8509, 0.5073, 0.7019], ["O", 0.2872, 0.7387, 0.7708], ["Mg", 0.3571, 0.3492, 0.6769], ["Mg", 0.4014, 0.7583, 0.8071], ["Al", 0.7622, 0.4294, 0.8915], ["O", 0.2778, 0.1582, 0.7497], ["Al", 0.4018, 0.0833, 0.8346], ["O", 0.0378, 0.5323, 0.6498], ["O", 0.1644, 0.3498, 0.6503], ["O", 0.2098, 0.3743, 0.7573], ["O", 0.8991, 0.2718, 0.7446], ["O", 0.6855, 0.9671, 0.7469]]}, "structure_after_r2scan": {"lattice_angstrom": [[9.228, 5.328, 0.0], [-9.228, 5.328, 0.0], [0.0, 0.0, 44.65]], "sites_fractional": [["Si", 0.0049, 0.5047, 0.614], ["Si", 0.1658, 0.8357, 0.614], ["Si", 0.9992, 0.0017, 0.6137], ["Si", 0.1646, 0.3357, 0.613], ["Si", 0.3343, 0.6696, 0.6126], ["Si", 0.328, 0.1666, 0.615], ["Si", 0.4987, 0.502, 0.6132], ["Si", 0.6628, 0.8329, 0.6133], ["Si", 0.4933, 0.9967, 0.6142], ["Si", 0.6657, 0.3339, 0.6142], ["Si", 0.8282, 0.6606, 0.6153], ["Si", 0.8368, 0.1712, 0.6131], ["C", 0.1687, 0.6715, 0.5993], ["C", 0.3308, 0.002, 0.6], ["C", 0.1645, 0.1682, 0.5996], ["C", 0.3321, 0.5011, 0.5994], ["C", 0.4989, 0.8351, 0.599], ["C", 0.4979, 0.3333, 0.6008], ["C", 0.6664, 0.6668, 0.5998], ["C", 0.8321, 0.0006, 0.6002], ["C", 0.6641, 0.1653, 0.601], ["C", 0.8335, 0.4991, 0.6003], ["C", 0.996, 0.8312, 0.6011], ["C", 0.0007, 0.3369, 0.5989], ["Si", 0.1672, 0.6678, 0.5573], ["Si", 0.3328, 0.0003, 0.5576], ["Si", 0.1663, 0.1669, 0.5574], ["Si", 0.3329, 0.5, 0.5572], ["Si", 0.4996, 0.8337, 0.5571], ["Si", 0.4993, 0.333, 0.5579], ["Si", 0.667, 0.6665, 0.5575], ["Si", 0.8332, 0.9999, 0.5576], ["Si", 0.6659, 0.1662, 0.5579], ["Si", 0.8335, 0.4998, 0.5578], ["Si", 0.9989, 0.8324, 0.558], ["Si", 0.0002, 0.3341, 0.5571], ["C", 0.1667, 0.5, 0.5434], ["C", 0.3333, 0.8333, 0.5434], ["C", 0.1667, 1.0, 0.5434], ["C", 0.3333, 0.3333, 0.5434], ["C", 0.5, 0.6667, 0.5434], ["C", 0.5, 0.1667, 0.5434], ["C", 0.6667, 0.5, 0.5434], ["C", 0.8333, 0.8333, 0.5434], ["C", 0.6667, 1.0, 0.5434], ["C", 0.8333, 0.3333, 0.5434], ["C", 0.0, 0.6667, 0.5434], ["C", 0.0, 0.1667, 0.5434], ["Si", 0.1667, 0.5, 0.501], ["Si", 0.3333, 0.8333, 0.501], ["Si", 0.1667, 1.0, 0.501], ["Si", 0.3333, 0.3333, 0.501], ["Si", 0.5, 0.6667, 0.501], ["Si", 0.5, 0.1667, 0.501], ["Si", 0.6667, 0.5, 0.501], ["Si", 0.8333, 0.8333, 0.501], ["Si", 0.6667, 1.0, 0.501], ["Si", 0.8333, 0.3333, 0.501], ["Si", 0.0, 0.6667, 0.501], ["Si", 0.0, 0.1667, 0.501], ["C", 0.1667, 0.6667, 0.4869], ["C", 0.3333, 0.0, 0.4869], ["C", 0.1667, 0.1667, 0.4869], ["C", 0.3333, 0.5, 0.4869], ["C", 0.5, 0.8333, 0.4869], ["C", 0.5, 0.3333, 0.4869], ["C", 0.6667, 0.6667, 0.4869], ["C", 0.8333, 0.0, 0.4869], ["C", 0.6667, 0.1667, 0.4869], ["C", 0.8333, 0.5, 0.4869], ["C", 0.0, 0.8333, 0.4869], ["C", 0.0, 0.3333, 0.4869], ["Si", 0.1667, 0.6667, 0.4446], ["Si", 0.3333, 0.0, 0.4446], ["Si", 0.1667, 0.1667, 0.4446], ["Si", 0.3333, 0.5, 0.4446], ["Si", 0.5, 0.8333, 0.4446], ["Si", 0.5, 0.3333, 0.4446], ["Si", 0.6667, 0.6667, 0.4446], ["Si", 0.8333, 0.0, 0.4446], ["Si", 0.6667, 0.1667, 0.4446], ["Si", 0.8333, 0.5, 0.4446], ["Si", 0.0, 0.8333, 0.4446], ["Si", 0.0, 0.3333, 0.4446], ["C", 1.0, 0.5, 0.4306], ["C", 0.1667, 0.8333, 0.4306], ["C", 0.0, 0.0, 0.4306], ["C", 0.1667, 0.3333, 0.4306], ["C", 0.3333, 0.6667, 0.4306], ["C", 0.3333, 0.1667, 0.4306], ["C", 0.5, 0.5, 0.4306], ["C", 0.6667, 0.8333, 0.4306], ["C", 0.5, 1.0, 0.4306], ["C", 0.6667, 0.3333, 0.4306], ["C", 0.8333, 0.6667, 0.4306], ["C", 0.8333, 0.1667, 0.4306], ["Si", 1.0, 0.5, 0.3882], ["Si", 0.1667, 0.8333, 0.3882], ["Si", 0.0, 0.0, 0.3882], ["Si", 0.1667, 0.3333, 0.3882], ["Si", 0.3333, 0.6667, 0.3882], ["Si", 0.3333, 0.1667, 0.3882], ["Si", 0.5, 0.5, 0.3882], ["Si", 0.6667, 0.8333, 0.3882], ["Si", 0.5, 1.0, 0.3882], ["Si", 0.6667, 0.3333, 0.3882], ["Si", 0.8333, 0.6667, 0.3882], ["Si", 0.8333, 0.1667, 0.3882], ["C", 0.1667, 0.6667, 0.3741], ["C", 0.3333, 0.0, 0.3741], ["C", 0.1667, 0.1667, 0.3741], ["C", 0.3333, 0.5, 0.3741], ["C", 0.5, 0.8333, 0.3741], ["C", 0.5, 0.3333, 0.3741], ["C", 0.6667, 0.6667, 0.3741], ["C", 0.8333, 0.0, 0.3741], ["C", 0.6667, 0.1667, 0.3741], ["C", 0.8333, 0.5, 0.3741], ["C", 0.0, 0.8333, 0.3741], ["C", 0.0, 0.3333, 0.3741], ["H", 0.1667, 0.6667, 0.3501], ["H", 0.3333, 0.0, 0.3501], ["H", 0.1667, 0.1667, 0.3501], ["H", 0.3333, 0.5, 0.3501], ["H", 0.5, 0.8333, 0.3501], ["H", 0.5, 0.3333, 0.3501], ["H", 0.6667, 0.6667, 0.3501], ["H", 0.8333, 0.0, 0.3501], ["H", 0.6667, 0.1667, 0.3501], ["H", 0.8333, 0.5, 0.3501], ["H", 0.0, 0.8333, 0.3501], ["H", 0.0, 0.3333, 0.3501], ["Si", 0.003, 0.4963, 0.0012], ["Si", 0.1675, 0.8284, 0.9996], ["Si", 0.0042, 0.9995, 0.0017], ["Si", 0.1672, 0.3287, 0.9993], ["Si", 0.3313, 0.6635, 0.002], ["Si", 0.3363, 0.1665, 0.0001], ["Si", 0.4991, 0.4999, 0.9984], ["Si", 0.6623, 0.8285, 0.0006], ["Si", 0.5014, 0.9997, 0.9985], ["Si", 0.6702, 0.3353, 0.9986], ["Si", 0.8352, 0.6693, 0.9999], ["Si", 0.8329, 0.1669, 0.999], ["C", 0.1662, 0.6639, 0.0152], ["C", 0.3346, 0.9985, 0.013], ["C", 0.1694, 0.1653, 0.0147], ["C", 0.3321, 0.4964, 0.014], ["C", 0.4995, 0.8336, 0.0145], ["C", 0.5018, 0.3345, 0.013], ["C", 0.6666, 0.6647, 0.0138], ["C", 0.833, 0.9982, 0.0125], ["C", 0.667, 0.1658, 0.0134], ["C", 0.8362, 0.5018, 0.0133], ["C", 0.0024, 0.8328, 0.0144], ["C", 0.0006, 0.3289, 0.014], ["Si", 0.1664, 0.6662, 0.0568], ["Si", 0.3337, 0.9997, 0.0559], ["Si", 0.1675, 0.1667, 0.0566], ["Si", 0.3328, 0.4987, 0.0562], ["Si", 0.5, 0.834, 0.0565], ["Si", 0.5003, 0.3339, 0.0557], ["Si", 0.6663, 0.6658, 0.0562], ["Si", 0.8328, 0.9997, 0.056], ["Si", 0.6664, 0.1662, 0.0558], ["Si", 0.8335, 0.5004, 0.0559], ["Si", 0.0006, 0.833, 0.0565], ["Si", 0.0001, 0.3323, 0.0563], ["C", 0.1667, 0.5, 0.0704], ["C", 0.3333, 0.8333, 0.0704], ["C", 0.1667, 1.0, 0.0704], ["C", 0.3333, 0.3333, 0.0704], ["C", 0.5, 0.6667, 0.0704], ["C", 0.5, 0.1667, 0.0704], ["C", 0.6667, 0.5, 0.0704], ["C", 0.8333, 0.8333, 0.0704], ["C", 0.6667, 1.0, 0.0704], ["C", 0.8333, 0.3333, 0.0704], ["C", 0.0, 0.6667, 0.0704], ["C", 0.0, 0.1667, 0.0704], ["Si", 0.1667, 0.5, 0.1128], ["Si", 0.3333, 0.8333, 0.1128], ["Si", 0.1667, 1.0, 0.1128], ["Si", 0.3333, 0.3333, 0.1128], ["Si", 0.5, 0.6667, 0.1128], ["Si", 0.5, 0.1667, 0.1128], ["Si", 0.6667, 0.5, 0.1128], ["Si", 0.8333, 0.8333, 0.1128], ["Si", 0.6667, 1.0, 0.1128], ["Si", 0.8333, 0.3333, 0.1128], ["Si", 0.0, 0.6667, 0.1128], ["Si", 0.0, 0.1667, 0.1128], ["C", 0.1667, 0.6667, 0.1269], ["C", 0.3333, 0.0, 0.1269], ["C", 0.1667, 0.1667, 0.1269], ["C", 0.3333, 0.5, 0.1269], ["C", 0.5, 0.8333, 0.1269], ["C", 0.5, 0.3333, 0.1269], ["C", 0.6667, 0.6667, 0.1269], ["C", 0.8333, 0.0, 0.1269], ["C", 0.6667, 0.1667, 0.1269], ["C", 0.8333, 0.5, 0.1269], ["C", 0.0, 0.8333, 0.1269], ["C", 0.0, 0.3333, 0.1269], ["Si", 0.1667, 0.6667, 0.1692], ["Si", 0.3333, 0.0, 0.1692], ["Si", 0.1667, 0.1667, 0.1692], ["Si", 0.3333, 0.5, 0.1692], ["Si", 0.5, 0.8333, 0.1692], ["Si", 0.5, 0.3333, 0.1692], ["Si", 0.6667, 0.6667, 0.1692], ["Si", 0.8333, 0.0, 0.1692], ["Si", 0.6667, 0.1667, 0.1692], ["Si", 0.8333, 0.5, 0.1692], ["Si", 0.0, 0.8333, 0.1692], ["Si", 0.0, 0.3333, 0.1692], ["C", 1.0, 0.5, 0.1832], ["C", 0.1667, 0.8333, 0.1832], ["C", 0.0, 0.0, 0.1832], ["C", 0.1667, 0.3333, 0.1832], ["C", 0.3333, 0.6667, 0.1832], ["C", 0.3333, 0.1667, 0.1832], ["C", 0.5, 0.5, 0.1832], ["C", 0.6667, 0.8333, 0.1832], ["C", 0.5, 1.0, 0.1832], ["C", 0.6667, 0.3333, 0.1832], ["C", 0.8333, 0.6667, 0.1832], ["C", 0.8333, 0.1667, 0.1832], ["Si", 1.0, 0.5, 0.2256], ["Si", 0.1667, 0.8333, 0.2256], ["Si", 0.0, 0.0, 0.2256], ["Si", 0.1667, 0.3333, 0.2256], ["Si", 0.3333, 0.6667, 0.2256], ["Si", 0.3333, 0.1667, 0.2256], ["Si", 0.5, 0.5, 0.2256], ["Si", 0.6667, 0.8333, 0.2256], ["Si", 0.5, 1.0, 0.2256], ["Si", 0.6667, 0.3333, 0.2256], ["Si", 0.8333, 0.6667, 0.2256], ["Si", 0.8333, 0.1667, 0.2256], ["C", 0.1667, 0.6667, 0.2397], ["C", 0.3333, 0.0, 0.2397], ["C", 0.1667, 0.1667, 0.2397], ["C", 0.3333, 0.5, 0.2397], ["C", 0.5, 0.8333, 0.2397], ["C", 0.5, 0.3333, 0.2397], ["C", 0.6667, 0.6667, 0.2397], ["C", 0.8333, 0.0, 0.2397], ["C", 0.6667, 0.1667, 0.2397], ["C", 0.8333, 0.5, 0.2397], ["C", 0.0, 0.8333, 0.2397], ["C", 0.0, 0.3333, 0.2397], ["H", 0.1667, 0.6667, 0.2637], ["H", 0.3333, 0.0, 0.2637], ["H", 0.1667, 0.1667, 0.2637], ["H", 0.3333, 0.5, 0.2637], ["H", 0.5, 0.8333, 0.2637], ["H", 0.5, 0.3333, 0.2637], ["H", 0.6667, 0.6667, 0.2637], ["H", 0.8333, 0.0, 0.2637], ["H", 0.6667, 0.1667, 0.2637], ["H", 0.8333, 0.5, 0.2637], ["H", 0.0, 0.8333, 0.2637], ["H", 0.0, 0.3333, 0.2637], ["O", 0.7309, 0.5555, 0.8814], ["O", 0.9859, 0.0409, 0.7463], ["O", 0.651, 0.698, 0.6976], ["O", 0.0358, 0.3763, 0.696], ["Al", 0.6993, 0.4744, 0.6775], ["O", 0.8107, 0.3299, 0.8625], ["O", 0.0011, 0.7033, 0.8017], ["O", 0.6155, 0.8297, 0.8029], ["Al", 0.2771, 0.9798, 0.7369], ["O", 0.4811, 0.9893, 0.6512], ["O", 0.826, 0.9071, 0.9155], ["O", 0.3447, 0.5382, 0.6949], ["O", 0.642, 0.8162, 0.9636], ["Mg", 0.5154, 0.1905, 0.9406], ["Al", 0.9895, 0.1342, 0.8268], ["Mg", 0.878, 0.0789, 0.891], ["Mg", 0.5315, 0.2504, 0.7335], ["Al", 0.3284, 0.8602, 0.6778], ["Al", 0.8515, 0.0833, 0.7334], ["Al", 0.9148, 0.8534, 0.9403], ["Al", 0.1582, 0.1953, 0.7357], ["O", 0.2187, 0.5512, 0.867], ["Al", 0.9218, 0.4069, 0.7217], ["Mg", 0.8492, 0.7739, 0.8824], ["Mg", 0.5835, 0.5597, 0.7291], ["O", 0.4833, 0.6433, 0.7546], ["O", 0.1895, 0.6829, 0.6953], ["O", 0.4181, 0.4356, 0.8648], ["Mg", 0.3317, 0.8204, 0.9405], ["O", 0.3427, 0.6727, 0.6498], ["Mg", 0.0362, 0.3692, 0.7734], ["Mg", 0.6663, 0.1553, 0.669], ["O", 0.4094, 0.224, 0.8164], ["Al", 0.5608, 0.0027, 0.7285], ["O", 0.6479, 0.1735, 0.7111], ["Al", 0.3741, 0.476, 0.7742], ["O", 0.1664, 0.8087, 0.9635], ["O", 0.1609, 0.3035, 0.9628], ["O", 0.5012, 0.9995, 0.9605], ["Al", 0.9373, 0.3353, 0.9393], ["O", 0.4941, 0.5175, 0.962], ["O", 0.1692, 0.8464, 0.6514], ["Al", 0.1648, 0.9179, 0.8906], ["O", 0.0062, 0.5246, 0.7537], ["O", 0.4974, 0.4102, 0.7658], ["Al", 0.4821, 0.6615, 0.9465], ["O", 0.0506, 0.02, 0.81], ["O", 0.458, 0.8574, 0.7045], ["O", 0.45, 0.7288, 0.9137], ["O", 0.3178, 0.0583, 0.8688], ["O", 0.4485, 0.0379, 0.7513], ["O", 0.6398, 0.5297, 0.8193], ["Mg", 0.333, 0.6737, 0.7281], ["Al", 0.6519, 0.7965, 0.7671], ["O", 0.6806, 0.0501, 0.8978], ["Al", 0.5574, 0.3658, 0.7997], ["O", 0.0212, 0.0045, 0.9641], ["O", 0.5433, 0.3935, 0.7022], ["O", 0.9931, 0.2696, 0.9093], ["Al", 0.0011, 0.2117, 0.6756], ["Al", 0.3509, 0.7299, 0.8815], ["O", 0.1767, 0.0998, 0.9096], ["O", 0.6732, 0.3346, 0.9628], ["O", 0.8179, 0.6389, 0.6527], ["O", 0.0101, 0.4869, 0.9646], ["Al", 0.1792, 0.5271, 0.6744], ["Mg", 0.6845, 0.9799, 0.9368], ["O", 0.4969, 0.5093, 0.6501], ["Mg", 0.2845, 0.222, 0.8745], ["Al", 0.1063, 0.6957, 0.7708], ["O", 0.4584, 0.8108, 0.8493], ["Al", 0.9552, 0.8601, 0.7379], ["O", 0.9137, 0.4658, 0.9138], ["Al", 0.5074, 0.6652, 0.6724], ["Al", 0.6467, 0.158, 0.8752], ["O", 0.8612, 0.0594, 0.6956], ["Al", 0.6498, 0.8703, 0.8418], ["Mg", 0.2427, 0.1066, 0.7917], ["O", 0.3328, 0.1678, 0.9627], ["O", 0.6487, 0.8201, 0.6496], ["Mg", 0.7708, 0.2602, 0.8178], ["O", 0.1594, 0.1857, 0.6962], ["O", 0.2838, 0.9862, 0.6979], ["O", 0.8499, 0.1857, 0.6495], ["O", 0.2583, 0.942, 0.8114], ["O", 0.9882, 0.8602, 0.6987], ["O", 0.5801, 0.1115, 0.8383], ["O", 0.714, 0.3651, 0.7889], ["Al", 0.1753, 0.1604, 0.9457], ["O", 0.3296, 0.516, 0.8096], ["O", 0.6752, 0.7418, 0.8598], ["Mg", 0.9955, 0.6438, 0.9405], ["O", 0.5955, 0.2564, 0.9], ["O", 0.0055, 0.8012, 0.9149], ["O", 0.1404, 0.258, 0.85], ["O", 0.7859, 0.7399, 0.7579], ["O", 0.9482, 0.2545, 0.808], ["O", 0.8316, 0.1716, 0.9616], ["Mg", 0.8173, 0.8656, 0.6779], ["Al", 0.1539, 0.0168, 0.6756], ["O", 0.0341, 0.8513, 0.86], ["O", 0.8507, 0.6932, 0.9631], ["Mg", 0.8026, 0.5884, 0.7906], ["O", 0.338, 0.6678, 0.9655], ["O", 0.0048, 0.0083, 0.6508], ["O", 0.3067, 0.1626, 0.6515], ["O", 0.6659, 0.3321, 0.6512], ["O", 0.8286, 0.028, 0.8478], ["O", 0.1065, 0.8424, 0.7505], ["Mg", 0.0056, 0.6745, 0.6786], ["Al", 0.276, 0.4452, 0.8464], ["O", 0.259, 0.8146, 0.8992], ["Mg", 0.0169, 0.4126, 0.8796], ["Al", 0.6023, 0.5563, 0.8563], ["Al", 0.074, 0.869, 0.8224], ["O", 0.8442, 0.4988, 0.7017], ["O", 0.2782, 0.7154, 0.7706], ["Mg", 0.3494, 0.3484, 0.6769], ["Mg", 0.3953, 0.7366, 0.8067], ["Al", 0.7593, 0.4185, 0.8919], ["O", 0.276, 0.1382, 0.7485], ["Al", 0.3985, 0.0676, 0.8346], ["O", 0.0332, 0.5267, 0.6498], ["O", 0.1601, 0.3435, 0.6504], ["O", 0.2057, 0.352, 0.7575], ["O", 0.892, 0.2535, 0.7439], ["O", 0.68, 0.9514, 0.7465]]}, "definitions": "The barrier for holes is the channel's valence edge less the insulator's, and that for electrons is the insulator's conduction edge less the channel's. By our own rule, the glass's valence edge passes over one filled level for every 20 anions, which in oxides usually puts it 0.2 to 0.7 eV under the highest, and with nitrogen can put it further. Its conduction edge passes over up to as many empty levels that are spread over fewer than ten atoms.", "run_times": ["r²SCAN and HSE06 on the channel's crystal (8 atoms): 8 s on 16 vCPUs (Intel Xeon).", "melt, quench and vibrations of the glass with PET-MAD, 6 runs (131 atoms): 1,795 to 3,274 s each on 4 vCPUs (AMD EPYC, Intel Xeon).", "r²SCAN relaxation of the glass in the DFT code, 6 runs (131 atoms): 74 to 202 s each on 16 vCPUs (AMD EPYC, Intel Xeon).", "levels of the glass in the DFT code, once with HSE06 and twice with dielectric-dependent PBE0, 6 runs (131 atoms): 227 to 406 s each on 16 vCPUs (AMD EPYC).", "melt and quench of the insulator on the channel with PET-MAD, 10 runs (295 atoms): 1,283 to 3,358 s each on 16 vCPUs (AMD EPYC).", "r²SCAN relaxation of the stack in the DFT code, 10 runs (391 atoms): 166 to 356 s each on 16 vCPUs (Intel Xeon)."]}